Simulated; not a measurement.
{"formula": "CaFeTeO6", "space_group": "P-31c", "property": "Bader charges", "method": {"name": "r²SCAN+U (U = 2.5 eV on Fe), with Bader's analysis of the density", "program": "our DFT code", "known_error": "In our tests on over 100 crystals, our DFT code's and VASP's mean charges of an element differed by 0.01 e in the median, and by about 0.3 e at most, in perchlorates, where our DFT code's match a calculation with all the electrons."}, "notes": ["Sites are numbered by element in the order of the structure's list, and are given only where an element's atoms differ by 0.05 e or more.", "A range is over the atoms of one site, which the magnetic order or its distortion makes unlike.", "A Bader charge is not an oxidation state: in a salt it's usually smaller, and in an alloy it also counts how the atoms share the space.", "Our own script averages the atoms' charges, and gives any maximum of the density on a bond between two like atoms of a non-metal or metalloid to those atoms.", "The values leave out spin–orbit coupling.", "The remaining notes are on the crystal's structure and ground state.", "In our tests on oxides, the gap in r²SCAN with a U missed measured ones by 0.5 eV on average, and was about as often too wide as too narrow.", "r²SCAN+U can choose the wrong magnetic order, or give one to a crystal that really has none."], "caution": "The crystal's structure or ground state is in some doubt; see the notes after the results.", "structure": {"cell": {"a": 5.108, "c": 10.097}, "sites": [["Ca", "2b", 0, 0, 0], ["Fe", "2c", "1/3", "2/3", 0.25], ["Te", "2d", "2/3", "1/3", 0.25], ["O", "12i", -0.0032, 0.3707, 0.1438]], "relaxed_in": "r²SCAN+U (U = 2.5 eV on Fe)", "starting_structure": "a calculated one from the Alexandria database"}, "values": {"mean_charges_e": {"Ca": 1.69, "Fe": 1.98, "Te": 3.43, "O": -1.18}, "charges_of_unlike_sites_e": {"O": {"from": -1.24, "to": -1.14}}, "mean_basin_volumes_Å3": {"Ca": 12.4, "Fe": 6.9, "Te": 8.5, "O": 14.4}}, "ground_state": {"method": "r²SCAN+U", "program": "our DFT code", "energy_above_hull_meV_per_atom": 34, "magnetic_order": "ferromagnetic", "kind_of_order_is_decided_in_this_method": false}, "notes_on_the_results": {"notes": ["The remaining notes are on the crystal's structure and ground state.", "The magnetic order is undecided, since the lowest states are too close to rank with confidence.", "The gap depends on the order: in r²SCAN+U and on the same k-points, another state, with opposed spins and no net moment, has a gap that is 0.14 eV wider.", "A distortion to a lower symmetry strains the crystal by up to 2.5% and shifts atoms by up to 0.07 Å, which is averaged out in the structure that is given."]}, "run_times": {"this_property": ["Our DFT code, r²SCAN+U single point with Bader charges (18 atoms, 192 k-points, spin-polarised): 35 s on 16 vCPUs (AMD EPYC)."]}}